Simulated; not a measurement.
{"kind": "the pinning of a ferroelectric domain wall by a point defect", "material": "PbTiO₃", "phase": "the tetragonal perovskite (P4mm), whose non-polar parent is cubic", "condition": "on its own relaxed lattice", "wall": "head-to-tail 90° wall on (101)", "defect": "Mg in place of Ti, with a charge of −2", "site": "at (0.5, 0.5, 0.5) of the non-polar parent's cell", "method": "Plane-wave PAW DFT at 0 K, with no applied field and no zero-point energy, in our DFT code, whose builds are named with the runs below. The main method is r²SCAN+rVV10, on whose forces the structures were relaxed. The periodic cell has 260 sites and two walls, and is 37 Å long. Its vectors are held at the clean cell's for each place. The defect repeats every 9.6 Å along the wall, one to 89 Å², and every energy is for that area. A uniform background balances its charge, with no correction. Its images make a charged sheet, whose field can attract a wall that is more polarisable than a domain. One wall was put at 7 places, 1.4 Å apart. At each, the defect began on its own site, wherever the switching had carried that, and its diffusion wasn't searched. Deep in a domain the defect lies 10.0 Å or more from either wall. Each time DFT relaxed it, the learned potential PET-MAD then relaxed 11 shaken copies, and DFT tried the lowest other forms that it found, and those from the wall's other places, if any. These walls slide easily, so each was held in place by one weighted sum of the polar shifts about it, with steps that PET-MAD proposed, and the barriers are read from those seven energies, which makes them lower bounds. At the lowest place the wall was then let go. The values in r²SCAN, PBEsol, LDA and HSE06 are single points on the main method's structures, which tend to agree better than separate relaxations would. In one test such points' barriers in the LDA and HSE06 changed by 15 mJ/m² with the cell's length, which is more than this wall's whole barrier, so those aren't given. Our DFT code's energies are on a shifted 2×2×1 k-mesh, at a cutoff of 540 eV (510 in HSE06). Its search for lower electronic states was on for each of those points, which were closed shells, without spin.", "numerical_checks": "For 55 cases in AlN, GaN and ZnO, a cell of 1.5 or 2 times the area, with longer columns, changed 54 bindings by 0.012 eV on average (7% of their mean size, and 0.15 eV at most, though some under 0.04 eV rose by half or more), and one by 0.22 eV, or 46% (GaN's N vacancy with a charge of +3, which took another form in the wider cell). But the barrier through the defect, less the clean wall's, fell in 46 of the 47 that have one, on average by about 100% of its mean size, and in nine enough to change its sign. For three defects in PbTiO₃, at 2.25 times the area, those two changes were 27% and 87%. For six at HfO₂'s Pbca wall, at twice the area, they were 7% and 104%, and for a charged vacancy the second changed sign. At another of HfO₂'s (010) walls three bindings fell by 8 to 38%, most for a charged vacancy that had held the wall partway through a step. So barriers, and such bindings, hold only for the cell that is named. Other walls of fluorites, and the niobates, hadn't been compared so. In 16 cases VASP's bindings on the same structures differed by 4% on average. Three times as many shaken copies changed none of 15 defects in AlN, HfO₂ and PbTiO₃ by over 1 meV, but shakes can miss a lower form altogether. Only fluorites can have had such starts, and the method says if they did. ", "series": ["The head-to-tail 90° wall on (101), in PbTiO₃, on its own relaxed lattice, with a defect at (0.5, 0.5, 0.5) of the non-polar parent's cell, in a supercell of 260 sites, changing the defect"], "lab_check": "No measured barrier or binding energy was found, nor any directly measured wall energy, so those are unchecked. The check on walls' widths was missed. In the main method PbTiO₃'s 90° wall has a width 2ξ of 3.5 Å, against 10 to 15 Å imaged at room temperature (65 to 77% less), and its energy of 70 mJ/m² is 40% above an estimate from those images (both as quoted in arXiv:cond-mat/0109257). Its 180° wall on SrTiO₃'s lattice goes from −90% to +90% in 1.4 cells, against 2 to 3 (arXiv:2209.01912). BaTiO₃'s 90° wall couldn't be compared, since its unstrained tetragonal phase is unstable at 0 K. PbTiO₃'s c/a is 1.086 in the main method and 1.167 in plain r²SCAN, against 1.064 at room temperature (2 and 10% more; doi:10.1107/S2052520616005114). Fe paired with an oxygen vacancy pins walls more than Nb does, as the hardening of PZT suggests (PMC5458888).", "doubts": ["Some of these results are doubtful; see the notes after them."], "frame": "The wall lies in the xy plane, with the domain A above it and B below, and a step moves it upwards, so that B grows. From the non-polar parent, A's cations are shifted against its anions towards +x, and B's towards −x, and at a 90° wall both towards +z as well. A row is a line of atoms along x.", "meanings": "The binding energy is how far the lowest of the wall's places lies below the defect deep in the domain that it prefers. It's about zero or negative for a defect that repels the wall. The highest climb is the largest rise from any place to a later one as the wall passes, where steps beyond those calculated are taken to have the clean barrier.", "binding_energy_eV": {"r²SCAN+rVV10": 0.155, "r²SCAN": 0.155, "PBEsol": 0.132, "LDA": 0.106, "HSE06": 0.137}, "energy_deep_in_B_less_that_deep_in_A_eV": {"r²SCAN+rVV10": -0.001, "r²SCAN": 0.0, "PBEsol": 0.002, "LDA": 0.01, "HSE06": 0.01}, "clean_wall's_barrier_eV": {"r²SCAN+rVV10": 0.043, "r²SCAN": 0.047, "PBEsol": 0.047}, "highest_climb_to_pass_the_defect_upwards_and_downwards_eV": {"r²SCAN+rVV10": [0.198, 0.199], "r²SCAN": [0.203, 0.202], "PBEsol": [0.181, 0.179]}, "as_the_wall_passes": {"states": ["defect deep in A", "wall 4.3 Å below the defect", "wall 2.9 Å below the defect", "wall 1.5 Å below the defect", "wall 0.1 Å below the defect", "wall 0.9 Å above the defect", "wall 2.7 Å above the defect", "wall 4.2 Å above the defect", "defect deep in B"], "energies_eV": {"r²SCAN+rVV10": [0.0, -0.092, -0.095, -0.126, -0.12, -0.156, 0.012, -0.001], "r²SCAN": [0.0, -0.093, -0.095, -0.129, -0.122, -0.155, -0.042, 0.015, 0.0], "PBEsol": [0.0, -0.075, -0.072, -0.107, -0.097, -0.132, -0.032, 0.012, 0.002], "LDA": [0.0, -0.065, -0.09, -0.106, 0.029, 0.01], "HSE06": [0.0, -0.082, -0.123, -0.137, 0.023, 0.01]}}, "in_r²SCAN+rVV10": {"clean_wall_energy_mJ_per_m2": 69, "single_domain": {"lattice_Å": {"a": 3.875, "c": 4.21}, "change_of_polarisation_as_the_wall_passes_by_Berry_phases_µC_per_cm2": 142.2}, "deep_in_A": {"Mg in place of Ti": {"distances_to_the_nearest_counter_ions_Å": [2.0, 2.04, 2.06, 2.06, 2.06, 2.51], "Bader_charge": 1.76}, "furthest_move_of_a_host_atom": "O, by 0.30 Å"}, "deep_in_B": {"Mg in place of Ti": {"distances_to_the_nearest_counter_ions_Å": [2.0, 2.05, 2.06, 2.06, 2.06, 2.51], "Bader_charge": 1.76}, "furthest_move_of_a_host_atom": "O, by 0.30 Å"}, "at_the_lowest_of_the_wall's_places": {"Mg in place of Ti": {"distances_to_the_nearest_counter_ions_Å": [2.02, 2.04, 2.04, 2.06, 2.11, 2.31], "Bader_charge": 1.76}, "furthest_move_of_a_host_atom": "O, by 0.22 Å"}}, "from_the_last_filled_level_to_the_first_empty_one_on_the_k-mesh_deep_in_A_deep_in_B_and_at_the_lowest_place_eV": {"r²SCAN+rVV10": [2.22, 2.22, 2.27], "HSE06": [3.1, 3.09, 3.16], "with_the_walls_and_no_defect": {"r²SCAN+rVV10": 2.36, "HSE06": 3.27}}, "structure_in_r²SCAN+rVV10": {"about": "The atoms within 3.9 Å of the defect at the lowest of the wall's places, in Å from it.", "atoms": ["Mg 0.000 0.000 0.000", "O -1.522 0.000 1.324", "O 0.143 -2.024 -0.228", "O 0.143 2.024 -0.228", "O 1.604 0.000 1.297", "O -1.274 0.000 -1.677", "O 1.640 0.000 -1.623", "Pb -0.038 -1.925 -2.614", "Pb -0.038 1.925 -2.614", "Pb 2.648 1.878 0.160", "Pb 2.648 -1.878 0.160", "Pb -2.913 1.895 0.194", "Pb -2.913 -1.895 0.194", "Pb 0.332 1.905 2.964", "Pb 0.332 -1.905 2.964", "Ti -2.578 0.000 2.835", "Ti -0.019 3.874 0.090", "Ti -0.019 -3.874 0.090"]}, "notes_on_the_results": {"doubts": ["The potential steps by 0.14 V at the wall, and the periodic cell distorts that, which can move this charged defect's energies by about 0.14 eV."]}, "run_times": ["r²SCAN+rVV10 relaxation of the unit cell in our DFT code, with starts or steps proposed by the learned potential PET-MAD, and its Berry phases (5 atoms): 31 s on 8 vCPUs (AMD EPYC).", "r²SCAN+rVV10 relaxations and elastic bands of a clean wall in our DFT code, with starts or steps proposed by the learned potential PET-MAD (65 atoms): 1,743 s on 8 vCPUs (AMD EPYC).", "r²SCAN+rVV10 single points in our DFT code, with a search for lower electronic states (65 atoms): 338 s on 8 vCPUs (AMD EPYC).", "r²SCAN+rVV10 relaxations of the clean wall in the defect's cell, in our DFT code, with starts or steps proposed by the learned potential PET-MAD (260 atoms): 1,475 s on 32 vCPUs (AMD EPYC).", "r²SCAN+rVV10 relaxations of the defect with the wall at one place, in our DFT code, with starts or steps proposed by the learned potential PET-MAD, 10 runs (260 atoms): 1,068 to 4,275 s each on 16 vCPUs (AMD EPYC, AMD EPYC 9755, Intel Xeon, Intel Xeon 6975P-C).", "r²SCAN+rVV10 relaxations in our DFT code, where the defect's forms at the wall's places differed, from each other's: 6 s on 16 vCPUs (AMD EPYC).", "r²SCAN+rVV10 single points in our DFT code, with a search for lower electronic states, 2 runs (260 atoms): 1,454 to 4,015 s each on 16 vCPUs (AMD EPYC, Intel Xeon).", "r²SCAN single points in our DFT code, with a search for lower electronic states, 2 runs (260 atoms): 1,357 to 3,958 s each on 16 vCPUs (AMD EPYC, Intel Xeon).", "PBEsol single points in our DFT code, with a search for lower electronic states, 2 runs (260 atoms): 357 to 794 s each on 16 vCPUs (AMD EPYC).", "LDA single points in our DFT code, with a search for lower electronic states, 2 runs (260 atoms): 306 to 2,493 s each on 16 vCPUs (AMD EPYC, Intel Xeon).", "HSE06 single points in our DFT code, with a search for lower electronic states (260 atoms): 188 s on one H200.", "HSE06 single points in our DFT code, with a search for lower electronic states (260 atoms): 9,381 s on 32 vCPUs (Intel Xeon)."]}